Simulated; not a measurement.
{"formula": "KNa2P3O9", "space_group": "P-1", "property": "dielectric response", "method": {"name": "r²SCAN perturbation theory, at 0 K", "program": "dft", "known_error": "In our tests against measurements, in r²SCAN, electronic permittivities of main-group and closed-shell compounds were typically 4% too high (65 crystals), and static ones under 20 were 4% off (85, mostly measured at room temperature)."}, "notes": ["The indices and the reflectance, at normal incidence, hold well below the gap and above the vibrations, and the polarisability is by Clausius and Mossotti's relation. A single permittivity is a mean over directions, and the single index and the reflectance follow from the mean electronic permittivity. The principal indices are listed lowest first, and the birefringence is their spread.", "Tensors have x along a and y in the plane of a and b, and a Born tensor is that of the atom at its site's listed position, with a row for each direction of the field. An element's sites are numbered in the structure's order.", "The listed frequencies are harmonic, at Γ and transverse, with each degenerate set given once. Stability away from Γ wasn't calculated.", "The remaining notes are on the crystal's structure and ground state.", "The gap in r²SCAN is typically 20 to 30% too narrow, by our tests."], "structure": {"cell": {"a": 6.728, "b": 6.878, "c": 9.449, "alpha": 86.91, "beta": 70.04, "gamma": 75.55}, "sites": [["K", "2i", 0.1588, 0.4648, 0.1628], ["Na", "2i", 0.2274, 0.9273, 0.8294], ["Na", "2i", 0.2851, 0.2166, 0.4869], ["P", "2i", 0.237, 0.7448, 0.4763], ["P", "2i", 0.2931, 0.9547, 0.1942], ["P", "2i", 0.3746, 0.3877, 0.7811], ["O", "2i", 0.0623, 0.6496, 0.5671], ["O", "2i", 0.1492, 0.8723, 0.3503], ["O", "2i", 0.1576, 0.0042, 0.0963], ["O", "2i", 0.248, 0.2659, 0.7386], ["O", "2i", 0.2583, 0.5785, 0.8697], ["O", "2i", 0.3326, 0.867, 0.548], ["O", "2i", 0.3943, 0.1067, 0.2294], ["O", "2i", 0.4317, 0.5682, 0.3662], ["O", "2i", 0.479, 0.7483, 0.1264]], "relaxed_in": "r²SCAN", "starting_structure": "a measured one from the Crystallography Open Database"}, "values": {"static_permittivity": 5.95, "electronic_permittivity": 2.3, "ionic_permittivity": 3.65, "refractive_index": 1.52, "principal_refractive_indices": [1.498, 1.522, 1.525], "birefringence": 0.026, "reflectance_below_the_gap": 0.042, "electronic_polarisability_Å3_per_formula_unit": 14.3, "static_permittivity_tensor": [[5.68, 0.18, 0.18], [0.18, 6.53, 0.36], [0.18, 0.36, 5.64]], "electronic_permittivity_tensor": [[2.28, -0.03, -0.02], [-0.03, 2.29, -0.01], [-0.02, -0.01, 2.31]], "born_charges_e": [{"site": "K", "mean": 1.22, "tensor": [[1.19, -0.01, -0.13], [-0.04, 1.19, -0.01], [-0.08, -0.05, 1.27]]}, {"site": "Na1", "mean": 1.17, "tensor": [[1.21, 0.06, 0.05], [0.05, 1.15, -0.03], [0.08, 0.05, 1.15]]}, {"site": "Na2", "mean": 1.12, "tensor": [[1.21, 0.07, 0.14], [0.08, 1.15, 0.09], [0.04, 0.04, 0.98]]}, {"site": "P1", "mean": 3.07, "tensor": [[2.91, -0.13, -0.3], [-0.11, 2.88, -0.19], [-0.05, 0.02, 3.42]]}, {"site": "P2", "mean": 3.08, "tensor": [[2.78, -0.45, 0.04], [-0.03, 3.32, -0.21], [-0.03, -0.4, 3.15]]}, {"site": "P3", "mean": 3.04, "tensor": [[3.14, -0.19, -0.08], [-0.61, 2.98, 0.05], [-0.28, 0.08, 2.99]]}, {"site": "O1", "mean": -1.35, "tensor": [[-1.46, -0.21, 0.31], [-0.21, -1.2, 0.2], [0.44, 0.28, -1.38]]}, {"site": "O2", "mean": -1.58, "tensor": [[-1.12, 0.16, -0.01], [0.14, -1.4, 0.77], [0.01, 0.75, -2.23]]}, {"site": "O3", "mean": -1.35, "tensor": [[-1.51, 0.16, -0.33], [0.23, -1.13, 0.2], [-0.41, 0.14, -1.4]]}, {"site": "O4", "mean": -1.31, "tensor": [[-1.66, -0.3, -0.16], [-0.05, -1.21, -0.09], [-0.06, -0.09, -1.06]]}, {"site": "O5", "mean": -1.35, "tensor": [[-1.09, 0.17, 0.11], [0.13, -1.6, -0.35], [0.04, -0.36, -1.36]]}, {"site": "O6", "mean": -1.3, "tensor": [[-1.4, -0.24, -0.17], [-0.24, -1.23, -0.12], [-0.32, -0.25, -1.26]]}, {"site": "O7", "mean": -1.32, "tensor": [[-1.3, -0.16, -0.11], [-0.42, -1.56, -0.09], [-0.04, 0.02, -1.11]]}, {"site": "O8", "mean": -1.57, "tensor": [[-1.41, 0.23, 0.73], [0.25, -1.31, -0.28], [0.75, -0.26, -1.98]]}, {"site": "O9", "mean": -1.57, "tensor": [[-1.5, 0.84, -0.11], [0.83, -2.02, 0.06], [-0.11, 0.03, -1.19]]}], "infrared_active_frequencies_cm-1": [67, 75, 102, 106, 117, 138, 140, 148, 162, 173, 178, 186, 197, 219, 228, 282, 300, 308, 321, 332, 361, 370, 379, 463, 502, 510, 512, 524, 532, 629, 678, 726, 750, 802, 927, 944, 1099, 1116, 1158, 1280, 1283, 1297], "permittivity_that_each_adds": [0.41, 0.35, 0.27, 0.1, 0.07, 0.35, 0.23, 0.2, 0.08, 0.29, 0.08, 0.06, 0.08, 0.05, 0.21, 0.0, 0.01, 0.0, 0.03, 0.03, 0.01, 0.01, 0.02, 0.01, 0.1, 0.09, 0.04, 0.01, 0.01, 0.0, 0.02, 0.06, 0.06, 0.0, 0.09, 0.09, 0.02, 0.03, 0.02, 0.01, 0.01, 0.06], "other_optical_frequencies_cm-1": [55, 72, 76, 83, 92, 103, 122, 138, 142, 146, 160, 165, 171, 183, 191, 198, 218, 225, 290, 297, 302, 320, 328, 363, 368, 380, 456, 501, 509, 520, 529, 535, 632, 674, 763, 770, 804, 930, 960, 1100, 1101, 1161, 1278, 1290, 1310], "highest_polar_longitudinal_frequency_cm-1": 1352}, "ground_state": {"method": "r²SCAN", "program": "dft", "energy_above_hull_meV_per_atom": 1, "magnetic_order": "none"}, "notes_on_the_results": {"notes": ["Of the 3.65 that the ions add to the mean permittivity, 0.41 comes from the vibration at 67 cm⁻¹ (kinetic energy 37% K, 35% O, 19% Na and 10% P), 0.35 from that at 138 cm⁻¹ (40% Na, 30% K and 21% O) and 0.35 from that at 75 cm⁻¹ (40% K, 38% O, 11% P and 11% Na). The polar vibrations' mean frequency, weighted by what each adds and taken over inverse squares, is 119 cm⁻¹.", "The lowest optical vibration's kinetic energy is 39% O, 31% K and 21% P, and the highest one's 54% O and 46% P.", "The structure's symmetry forbids piezoelectricity."]}, "run_times": {"this_property": ["r²SCAN DFPT Γ-point phonons, permittivity and Born charges with their ground state (30 atoms, 24 k-points, further k-points of its own for the field's response): 87 s on 16 vCPUs (AMD EPYC)."]}}